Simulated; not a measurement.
{"formula": "KH2F3", "space_group": "C2/c", "property": "electric field gradients and quadrupole couplings", "method": {"name": "r²SCAN", "program": "dft", "known_error": "In our tests on 74 crystals, 83 quadrupole couplings of various elements lay typically 10% from the measured ones, and within 25% four times in five, though small ones can be far off."}, "notes": ["The gradients are for atoms at rest. Vzz is the tensor's principal value of largest size. A coupling is the size of eQVzz/h, for the isotope's tabulated quadrupole moment Q (Stone, IAEA, INDC(NDS)-0833, 2021). A site's number counts its element's sites in the structure's order.", "Our tests had no ²H.", "The remaining notes are on the crystal's structure and ground state.", "The gap of a halide in r²SCAN is typically 25 to 35% too narrow, by our tests."], "caution": "The crystal's structure or ground state is in some doubt; see the notes after the results.", "structure": {"cell": {"a": 8.322, "b": 6.351, "c": 6.056, "beta": 115.63}, "sites": [["K", "4e", 0, 0.1533, 0.25], ["H", "8f", 0.1348, 0.3986, 0.8059], ["F", "4e", 0, 0.7313, 0.25], ["F", "8f", 0.228, 0.4875, 0.3348]], "relaxed_in": "r²SCAN", "starting_structure": "a calculated one from the Alexandria database"}, "values": {"sites": {"K": {"Vzz_1e21_V_per_m2": 1.8, "asymmetry": 0.48, "Vzz_axis": "at 90° to its shortest bond (to F)", "isotope": "39K", "quadrupole_coupling_size_MHz": 2.63, "highest_NQR_line_MHz": 1.36}, "H": {"Vzz_1e21_V_per_m2": 1.63, "asymmetry": 0.06, "isotope": "2H", "quadrupole_coupling_size_MHz": 0.113, "highest_NQR_line_MHz": 0.086}, "F1": {"Vzz_1e21_V_per_m2": -5.84, "asymmetry": 0.77}, "F2": {"Vzz_1e21_V_per_m2": 15.9, "asymmetry": 0.11}}}, "ground_state": {"method": "r²SCAN", "program": "dft", "energy_above_hull_meV_per_atom": 10, "magnetic_order": "none"}, "notes_on_the_results": {"notes": ["The remaining notes are on the crystal's structure and ground state.", "The crystal's relaxation moved far from the starting structure.", "The crystal lies 10 meV per atom above another structure of this formula, one built by analogy with a form of CsH₂F₃, in space group P2_12_12_1."]}, "run_times": {"this_property": ["r²SCAN single point with electric field gradients (12 atoms, 294 k-points): 15 s on 4 vCPUs (Intel Xeon)."]}}